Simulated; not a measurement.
{"formula": "Co3IrSb12", "space_group": "R-3", "property": "electric field gradients and quadrupole couplings", "method": {"name": "r²SCAN", "program": "dft", "known_error": "These runs use's own PAW data, which differ from the ground state's."}, "notes": ["The gradients are for atoms at rest. Vzz is the tensor's principal value of largest size. A coupling is the size of eQVzz/h, for the isotope's tabulated quadrupole moment Q (Stone, IAEA, INDC(NDS)-0833, 2021). A site's number counts its element's sites in the structure's order.", "Spin–orbit coupling is left out, which can move the gradients at and beside Ir and Sb. In our tests it moved some heavy elements' by next to nothing, and Bi's in Bi₂Se₃ by over half.", "The remaining notes are on the crystal's structure and ground state.", "r²SCAN puts the magnetic metals Cr, Fe and Co too low in energy beside many of their compounds, so one that has been made can seem unstable, most of all where that element is among its competing phases."], "caution": "The crystal's structure or ground state is in some doubt; see the notes after the results.", "structure": {"cell": {"a": 12.934, "c": 7.879}, "sites": [["Co", "9d", 0.5, 0, 0.5], ["Ir", "3b", 0, 0, 0.5], ["Sb", "18f", 0.0065, 0.1753, 0.3245], ["Sb", "18f", 0.0583, 0.783, 0.117]], "relaxed_in": "r²SCAN", "starting_structure": "a guess, made by putting other elements into another crystal's structure, and relaxing or resizing it with learned potentials"}, "values": {"sites": {"Co": {"Vzz_1e21_V_per_m2": -2.0, "asymmetry": 0.36, "isotope": "59Co", "quadrupole_coupling_size_MHz": 20.3, "highest_NQR_line_MHz": 4.29}, "Ir": {"Vzz_1e21_V_per_m2": -3.26, "asymmetry": 0.0, "Vzz_axis": "along c", "isotope": "191Ir", "quadrupole_coupling_size_MHz": 64.2, "highest_NQR_line_MHz": 32.1}, "Sb1": {"Vzz_1e21_V_per_m2": -18.8, "asymmetry": 0.75, "isotope": "121Sb", "quadrupole_coupling_size_MHz": 246, "highest_NQR_line_MHz": 67.9}, "Sb2": {"Vzz_1e21_V_per_m2": -17.4, "asymmetry": 0.56, "isotope": "121Sb", "quadrupole_coupling_size_MHz": 228, "highest_NQR_line_MHz": 65.0}}}, "ground_state": {"method": "r²SCAN", "program": "dft", "energy_above_hull_meV_per_atom": 6, "magnetic_order": "none"}, "notes_on_the_results": {"notes": ["By Löwdin's projections in the DFT code, Ir's d orbitals hold 8.17 electrons, and dxy + dx²−y² − (dxz + dyz)/2 − dz² is −0.07, with z along the axis of Vzz. These counts move charge from anions to cations, so they compare only between sites with like neighbours, and to about 0.03 electron. A positive imbalance makes Vzz more positive, but uneven p orbitals, which aren't counted, often outweigh it.", "The gradient at Ir is less sure than the known error says.", "The remaining notes are on the crystal's structure and ground state.", "In r²SCAN, a gap as narrow as this crystal's is often half the real one, or less."]}, "run_times": {"this_property": ["r²SCAN single point with electric field gradients (16 atoms, 5×5×5 k-mesh): 50 s on 4 vCPUs (Intel Xeon).", "r²SCAN single point (16 atoms, 5×5×5 k-mesh): 51 s on 4 vCPUs (Intel Xeon).", "Together these used 6.7 vCPU-minutes."]}}